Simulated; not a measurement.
{"material": "amorphous Ga₁₆S₄₆Se₃₈", "family": "infrared chalcogenide glasses", "design": {"base": "S", "second": "Ga", "second_percent": 16, "third": "Se", "third_percent": 38, "fourth": null, "fourth_percent": 0}, "nominal_atomic_percent": {"Ga": 16.0, "S": 46.0, "Se": 38.0}, "method": "One cell of this glass. A learned potential (a NEP) made a melt of about 100 atoms at 1400 K. The DFT code then cooled it on r²SCAN+rVV10's own forces, from 1200 to 300 K at 14 K/ps under 0.3 GPa, at Γ, with large-core PAW datasets, a cutoff of 300 eV, a smearing of 0.15 eV, steps of 7 fs and a loose convergence of the electrons. It then relaxed the atoms and the volume at 0 K, with its usual datasets. One cell's values scatter about the glass's. The load was chosen to bring six trial glasses near their measured densities when a learned potential cooled them. So fast a quench leaves more disorder than a real glass has, and the composition may really crystallise or unmix. The DFT code calculated the cells in r²SCAN+rVV10 at Γ, without spin. A cell counts as relaxed if no force is over 0.15 eV/Å. A learned potential proposes how the ions follow a strain or a field, and directions in which it slides are pinned. That can leave one cell's modulus a fifth too high. The moduli are Voigt's averages, an upper bound. Neighbours are counted within 0.4 Å of the sum of their covalent radii but not across four-membered rings, and their means are over the atoms. The mean bond length averages each kind of bond's median. The formation energy is from the elements' crystals, in the same build and at the same cutoff but on their own k-meshes, with no correction. The electrons' responses are plain r²SCAN's. ε∞ and the Born charges are by perturbation theory, on a shifted 2×2×2 mesh. The spectrum is the DFT code's, of independent electrons on a 2×2×2 mesh, with the empty bands raised by HSE06's shift. Tauc's line is fitted where α is 100,000 to 400,000 per cm. The index is at 1550 nm, from that spectrum alone. The index leaves out the defects' absorption, below the Tauc gap or under 0.25 eV in r²SCAN. From that cut up to the foot of the range of Tauc's fit, or to 0.2 eV above the cut if that is higher, ε₂ is capped by a curve of Tauc's form, (1 − cut/E)², which is scaled to meet the spectrum there, so that ε₂ falls to zero with no step. That shape is a choice. The cut, and the share of ε₂ that the cap keeps, are the whole glass's. A nearly gapless cell's index can be a fifth from the others'. In plain r²SCAN this cell's gap is 0.31 eV at Γ, but 0.25 eV on the spectrum's mesh, so a gap at Γ overstates its band gap.", "check_against_measurements": "None of these values has been checked against measurements.", "atoms_in_the_cell": {"Ga": 16, "S": 46, "Se": 38}, "density_g_per_cm3": 3.395, "youngs_modulus_gpa": null, "mean_coordination": 2.46, "mean_bond_length_angstrom": 2.287, "formation_energy_ev_per_atom": -0.184, "refractive_index": 2.355, "tauc_gap_ev": 1.815, "bulk_modulus_gpa": null, "shear_modulus_gpa": null, "hse06_gap_between_levels_at_gamma_ev": 0.507, "failures": ["It gave no response to a field. Its gap in r²SCAN is under 0.25 eV, at Γ or on a 2×2×2 mesh, which is too narrow for a response to a field."], "structure_relaxed_by_dft": {"cubic_cell_side_angstrom": 13.984, "positions_angstrom": {"Ga": [[4.151, 4.89, 12.496], [11.568, 0.332, 0.195], [3.838, 13.333, 13.048], [13.972, 12.108, 2.094], [9.41, 3.076, 9.161], [13.947, 12.831, 7.902], [11.043, 0.374, 11.049], [2.877, 10.262, 7.511], [0.361, 8.818, 12.13], [2.425, 11.262, 10.532], [1.783, 5.353, 10.766], [10.57, 0.03, 8.055], [3.778, 8.156, 9.958], [2.824, 9.073, 2.074], [8.834, 1.763, 1.398], [12.04, 11.336, 13.192]], "S": [[13.878, 4.997, 3.356], [8.801, 2.47, 13.176], [12.6, 12.33, 6.099], [2.397, 8.851, 4.317], [2.856, 8.073, 7.914], [8.698, 7.335, 1.83], [4.461, 6.157, 5.443], [11.15, 9.984, 0.83], [5.791, 5.103, 0.036], [2.918, 11.702, 5.77], [3.829, 1.843, 9.895], [2.602, 9.284, 11.692], [9.12, 7.531, 11.803], [11.548, 7.073, 6.198], [12.184, 13.171, 9.46], [5.132, 8.951, 1.956], [13.022, 3.367, 2.506], [1.869, 2.125, 10.246], [12.201, 1.83, 12.431], [11.355, 1.879, 6.963], [3.303, 3.133, 6.002], [10.861, 1.094, 2.102], [7.586, 13.799, 1.218], [2.047, 7.334, 0.866], [9.124, 9.55, 11.703], [13.429, 13.005, 0.074], [1.351, 0.445, 7.147], [9.197, 0.865, 9.813], [6.655, 4.359, 7.209], [7.41, 9.08, 6.241], [4.047, 5.925, 10.397], [1.82, 10.951, 1.08], [4.714, 5.601, 1.738], [3.121, 13.363, 7.005], [10.069, 5.777, 1.727], [5.612, 9.465, 9.966], [3.594, 5.078, 6.904], [10.764, 7.029, 8.068], [1.978, 4.67, 12.884], [5.777, 12.385, 12.227], [1.217, 3.799, 9.222], [6.034, 13.348, 4.295], [7.022, 11.6, 3.989], [11.58, 3.234, 8.529], [9.276, 8.396, 3.457], [12.96, 10.427, 11.426]], "Se": [[0.007, 8.068, 0.385], [5.808, 9.994, 5.065], [5.433, 9.069, 13.785], [4.747, 2.934, 4.432], [9.658, 4.527, 3.488], [5.709, 0.305, 2.182], [11.382, 8.941, 9.091], [5.105, 2.574, 11.669], [4.125, 1.669, 13.624], [10.71, 3.487, 12.923], [13.839, 4.389, 5.541], [0.488, 13.615, 3.837], [7.448, 5.822, 8.604], [2.799, 6.66, 4.063], [0.523, 2.374, 1.193], [1.901, 0.949, 2.513], [13.52, 9.593, 4.017], [0.827, 10.783, 8.749], [13.735, 6.511, 6.402], [7.28, 13.64, 7.263], [9.272, 12.476, 6.82], [7.936, 4.411, 10.455], [8.612, 3.279, 6.732], [10.153, 12.863, 12.748], [11.85, 10.934, 2.676], [3.562, 3.88, 2.497], [8.162, 7.338, 5.113], [3.668, 12.33, 1.4], [9.41, 10.095, 9.52], [4.532, 11.253, 9.165], [11.102, 6.955, 12.698], [6.204, 11.3, 0.066], [7.517, 1.351, 5.657], [12.415, 10.099, 6.011], [1.912, 13.158, 11.74], [7.75, 3.29, 2.885], [12.311, 5.689, 11.175], [0.096, 7.109, 10.295]]}}, "notes_on_the_results": {"why_null": "Values of youngs_modulus_gpa, bulk_modulus_gpa and shear_modulus_gpa that aren't known to be sound are left out."}, "run_times": ["melt and quench on a learned NEP in LAMMPS, and an anneal on PET-MAD-S 1.6, of which only 4 hot melts are used here, 6 runs (100 atoms): 1,242 to 1,304 s each on 4 vCPUs (AMD EPYC).", "r²SCAN+rVV10 dynamics in the DFT code, for one of a quench's four stages, 16 runs (100 atoms): 261 to 416 s each on one H100.", "r²SCAN+rVV10 relaxation, 4 runs (100 atoms): 187 to 292 s each on 8 vCPUs (Intel Xeon).", "r²SCAN optical spectrum and HSE06 levels in the DFT code, 4 runs (100 atoms): 78 to 173 s each on 16 vCPUs (AMD EPYC, Intel Xeon).", "r²SCAN+rVV10 elastic constants in the DFT code, with the ions' moves proposed by the learned potential PET-MAD-S 1.6, 3 runs (100 atoms): 171 to 211 s each on 16 vCPUs (AMD EPYC, Intel Xeon).", "r²SCAN response to a field in the DFT code, 2 runs (100 atoms): 24 to 25 s each on one H100.", "r²SCAN+rVV10 force constants in the DFT code, along moves proposed by the learned potential PET-MAD-S 1.6, 2 runs (100 atoms): 164 to 202 s each on 16 vCPUs (AMD EPYC).", "elastic constants in the DFT code, with no result: 264 s on 16 vCPUs (Intel Xeon)."]}